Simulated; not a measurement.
{"material": "amorphous Ga₁₂Se₅₃S₃₅", "nominal_atomic_percent": {"Ga": 12.0, "S": 35.0, "Se": 53.0}, "how_its_cells_were_made": "A learned potential (a NEP) cooled 6 melts of about 100 atoms (starting temperature 1200 K) at 0.7 K/ps, under 0.3 GPa, and another, PET-MAD, annealed them. VASP, in r²SCAN+rVV10 without spin, then relaxed each glass's atoms and volume at 0 K. The melts were cooled under a load, which was chosen to bring six trial glasses near their measured densities. So fast a quench leaves more disorder than a real glass has, and the composition may really crystallise or unmix.", "cell": "Number 3 of 6. One cell's values scatter about the glass's.", "atoms_in_the_cell": {"Ga": 12, "S": 35, "Se": 53}, "structure": {"method": "A learned potential's quench, last relaxed in r²SCAN+rVV10 by our DFT code.", "cubic_cell_side_angstrom": 13.964, "positions_angstrom": {"Ga": [[12.85, 1.61, 12.53], [11.17, 10.14, 8.96], [11.0, 4.81, 12.51], [11.13, 13.19, 10.38], [11.48, 6.24, 9.09], [9.78, 4.43, 6.54], [9.32, 1.55, 12.25], [13.74, 4.44, 0.53], [13.59, 8.35, 10.6], [8.38, 4.64, 10.13], [11.26, 2.76, 9.42], [13.81, 10.05, 6.91]], "S": [[7.7, 8.61, 10.78], [9.07, 2.4, 10.07], [8.05, 10.71, 13.62], [10.98, 2.65, 13.41], [9.57, 5.0, 3.05], [7.53, 10.74, 6.75], [1.05, 11.43, 8.3], [12.79, 0.82, 4.68], [0.58, 2.97, 13.02], [3.03, 4.02, 8.46], [0.77, 6.6, 11.82], [2.92, 11.48, 7.35], [7.71, 3.58, 6.19], [0.1, 9.93, 12.14], [5.08, 3.55, 1.45], [9.35, 5.86, 8.39], [5.0, 3.59, 3.52], [1.09, 9.91, 4.95], [7.83, 1.29, 3.54], [5.51, 11.86, 1.77], [10.71, 9.18, 1.97], [11.62, 9.88, 6.77], [12.56, 1.1, 10.26], [13.27, 13.42, 13.2], [9.75, 13.03, 8.59], [1.28, 3.09, 8.88], [11.35, 8.13, 10.34], [13.87, 9.04, 3.49], [1.72, 13.48, 3.38], [2.62, 6.77, 10.9], [12.73, 3.42, 2.39], [12.17, 4.58, 10.54], [4.83, 7.56, 5.55], [12.61, 11.45, 10.13], [9.91, 13.36, 12.29]], "Se": [[7.46, 1.47, 13.81], [8.14, 1.48, 5.74], [1.17, 5.77, 3.52], [13.29, 6.17, 7.53], [6.66, 6.98, 3.25], [1.86, 5.38, 1.33], [13.55, 13.52, 6.29], [2.57, 13.57, 0.02], [6.05, 13.79, 7.26], [8.65, 6.68, 1.98], [0.83, 8.41, 13.67], [9.29, 10.45, 3.32], [5.69, 12.65, 12.56], [10.64, 5.87, 4.78], [3.07, 6.84, 6.55], [4.59, 0.63, 13.44], [0.59, 8.05, 8.36], [11.76, 10.61, 0.8], [10.56, 13.5, 2.04], [9.0, 11.05, 9.38], [8.76, 5.48, 12.29], [12.25, 6.24, 13.92], [0.11, 10.39, 1.76], [5.64, 2.87, 10.82], [4.95, 11.49, 3.85], [2.49, 1.52, 2.87], [4.51, 10.38, 10.28], [6.21, 9.95, 0.8], [10.7, 12.11, 4.02], [1.85, 0.95, 8.75], [5.12, 13.87, 9.3], [8.52, 8.71, 12.87], [9.87, 1.65, 2.8], [13.57, 13.81, 2.79], [6.08, 4.68, 9.43], [8.14, 8.71, 6.1], [4.73, 6.59, 1.98], [5.51, 8.39, 10.96], [3.14, 9.17, 13.75], [6.97, 13.4, 10.78], [6.54, 7.31, 7.04], [4.47, 1.56, 4.2], [7.02, 11.99, 4.96], [3.6, 8.71, 2.02], [1.77, 0.51, 6.49], [7.09, 3.7, 0.54], [4.1, 9.76, 7.97], [3.56, 3.46, 11.88], [1.19, 13.34, 12.08], [3.83, 5.68, 12.45], [11.61, 3.03, 7.11], [3.01, 4.46, 6.27], [0.1, 3.74, 4.07]]}}, "density": {"method": "The volume that VASP's r²SCAN+rVV10 gave after the learned potential's quench.", "known_error": "It was about 4% under the measured density in 32 chalcogenide glasses and films.", "g_per_cm3": 3.75}, "thermal_conductivity": {"method": "Calculated by the harmonic theory of Allen and Feldman, in r²SCAN+rVV10 without spin, by our plane-wave PAW DFT code. That relaxed the cell's atoms again at its volume, to 0.003 eV/Å, and found its force constants by perturbation theory, at 420 eV and Γ. They were interpolated to 4×4×4 wavevectors. The long-ranged forces of the Born charges are left out in this cell, where the filled and empty levels at that k-point, which may be a defect's, lie within 0.5 eV, and the levels there are smeared by 0.05 eV. A mode's diffusivity sums its couplings to the others by the heat flux, and we gave that sum's delta function a Gaussian's standard deviation of 0.43 meV, which is four spacings of the lower half of the modes. The modes have Bose–Einstein statistics, and the structure is frozen at every temperature. Anharmonicity, the long free paths of sound waves, any electrons' heat and a film's interfaces are left out.", "known_error": "It usually reads low, and it failed its check on changes. For about 35 chalcogenide glasses and films at room temperature, it gave a median of about 0.75 of the measured value, and 0.6 to 1.15 for eight in ten. Most bulk selenides read about 0.7, as did Ge₂Sb₂Te₅, the best-measured film, while one laboratory's films and two Te-rich glasses mostly read high. It followed the changes among bulk Ge–Ga–Se glasses, but among like tellurides it did worse than assuming none. Other temperatures are unchecked, and many such glasses soften or crystallise below 600 K.", "at_300_k_w_per_m_k": 0.161, "along_x_y_and_z_at_300_k_w_per_m_k": [0.165, 0.159, 0.158], "by_temperature_w_per_m_k": {"100 K": 0.147, "150 K": 0.155, "200 K": 0.158, "250 K": 0.16, "300 K": 0.161, "400 K": 0.162, "500 K": 0.162, "600 K": 0.162}}, "run_times": ["r²SCAN+rVV10 relaxation, perturbation theory and Allen–Feldman sums in our DFT code (100 atoms): 2,547 s on 16 vCPUs (AMD EPYC)."]}